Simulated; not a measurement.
{"formula": "CrN", "space_group": "Fm-3m", "property": "the phonon spectrum, its stability, and the vibrational entropy and zero-point energy", "method": {"name": "harmonic phonons, starting from the crystal as relaxed in r²SCAN", "program": "dft", "settings": {"functional": "r2SCAN"}, "run_in": "r²SCAN", "as_run": ["Harmonic phonons with r²SCAN, by frozen waves at 9 distinct wavevectors, interpolated by phonopy from a superlattice that is at least 8 Å across. With its moments, the crystal repeats in a cell 2 times as large, in which modes are counted. The LO–TO splitting is from Born charges and ε∞ found by perturbation theory with PBEsol+U, on the crystal as relaxed in that."], "by_quantity": ["standard entropy: r²SCAN, harmonic, at 298 K", "heat capacity: r²SCAN, harmonic, at constant volume, at 298 K"], "in_general": "Force constants come from frozen waves, after relaxing the crystal again if the functional is another, and the LO–TO splitting from Born charges. Anharmonicity is left out, so a structure that heat keeps stable can have imaginary modes. Soft modes depend strongly on the cell, and therefore on the functional. Nine in ten simple crystals' entropies lie within 6% of measured ones (76 tests; CRC Handbook; Robie and Hemingway, 1995). The DFT code gives the forces and Born charges. Our own scripts find the force constants and frequencies at the calculated wavevectors. phonopy interpolates between them, and the scripts sum over its modes."}, "structure": {"cell": {"a": 4.142}, "sites": [["Cr", "4a", 0, 0, 0], ["N", "4b", 0.5, 0.5, 0.5]], "relaxed_in": "r²SCAN", "starting_structure": "a measured one from the Crystallography Open Database"}, "values": {"has_no_imaginary_phonon_by_r²SCAN": true, "lowest_optical_phonon_at_Γ_(negative_if_imaginary)_by_r²SCAN_in_cm⁻¹": null, "highest_phonon_at_Γ_without_the_LO_shift_by_r²SCAN_in_cm⁻¹": null, "lowest_phonon_among_the_waves_that_double_the_cell_(negative_if_imaginary)_by_r²SCAN_in_cm⁻¹": null, "most_imaginary_phonon_(negative_or_0_if_there_is_none)_by_r²SCAN_in_cm⁻¹": 0, "top_of_the_phonon_spectrum_by_r²SCAN_in_cm⁻¹": 690, "mean_phonon_frequency_by_r²SCAN_in_cm⁻¹": 405, "ratio_of_the_lowest_phonon_gap's_upper_edge_to_its_lower_(1_if_there_is_no_gap)_by_r²SCAN": 1, "zero-point_energy_by_r²SCAN_in_meV_per_atom": 75.3, "vibrational_entropy_at_298_K_by_r²SCAN_in_J/(K·mol_of_atoms)": 14.2, "harmonic_heat_capacity_at_298_K_by_r²SCAN_in_J/(K·mol_of_atoms)": 18.1}, "notes_on_the_results": {"notes": ["Harmonic phonons with r²SCAN, by frozen waves at 9 distinct wavevectors, interpolated by phonopy from a superlattice that is at least 8 Å across. With its moments, the crystal repeats in a cell 2 times as large, in which modes are counted. The LO–TO splitting is from Born charges and ε∞ found by perturbation theory with PBEsol+U, on the crystal as relaxed in that.", "Stability: no mode is imaginary at the wavevectors that were calculated. Between them the interpolation dips to 42i cm⁻¹ in a few modes, which is probably its own error. Calculated directly at q = (1/6, 1/6, 0), where it gave 42i, the lowest mode is 92 cm⁻¹. Here q is in the reciprocal axes of the conventional cell.", "The modes are counted in a larger cell than the printed crystal's, and each wave holds several of that crystal's. So Γ, the zone's boundary and a wave that doubles the cell are here the larger cell's, and no frequency counts as the crystal's value at one of those. At Γ the optical modes are at 230, 233, 302, 321, 400, 423, 436, 492 and 552 cm⁻¹. That is without the field of a longitudinal wave, with which the highest is 660 cm⁻¹. The whole spectrum's top is 690 cm⁻¹.", "On the zone's boundary, where a wave doubles the cell, the lowest mode at each point is 179 cm⁻¹ at q = (1/2, 0, 0), 211 cm⁻¹ at q = (1/2, 1/2, 0), 218 cm⁻¹ at q = (1, 0, 0), 243 cm⁻¹ at q = (1/2, 1/2, 1/2) and 266 cm⁻¹ at q = (1, 1/2, 0). The softest has 83% of its kinetic energy on Cr and 17% on N. Cr moves furthest.", "The spectrum has no gap wider than 6 cm⁻¹.", "The mean frequency is 405 cm⁻¹. By element it is 279 for Cr and 530 for N. At 298 K the root-mean-square displacement along one axis is 0.054 Å for Cr and 0.061 Å for N. No displacement here counts as a value, and each may be far off, since they rest on the longest waves, which the interpolation makes too soft.", "The zero-point energy is 75.3 meV per atom, and the vibrational free energy, with it, is 59 meV per atom at 298 K, −11 at 600 K and −157 at 1000 K. At 298 K the entropy is 14.2 and the heat capacity at constant volume 18.1 J/(K·mol of atoms), which is 73% of 3R. These leave out anharmonicity, thermal expansion and the spins' part.", "Dispersion: every mode's frequency in cm⁻¹ along three lines from Γ, in the reciprocal axes of the conventional cell, up to the wave that doubles the cell in which modes are counted, so the folded ones are among them. A point with * is interpolated. At ζ = 0 the modes have the field of a long wave along that line. On a superlattice under 10 Å across, a low mode with * can be off by half or more, as one was in HfVGe. The moments make some equivalent directions unlike. Each line is only one of those, and its indices don't say how it lies beside the spins' layers.", "Along (ζ, 0, 0), ζ = 0: 0 (×3), 230, 233, 321, 349, 423, 436, 492, 552, 612; ζ = 1/4*: 68, 101, 190, 252, 260, 314, 357, 458, 464, 546, 553, 636; ζ = 1/2*: 148, 176, 267, 286, 297, 304, 384, 486, 500, 529, 624, 651; ζ = 3/4*: 205, 212, 248, 251, 327, 334, 423, 500, 505, 515, 536, 594; ζ = 1: 218 (×2), 231 (×2), 335 (×2), 443 (×2), 492 (×2), 535 (×2).", "Along (ζ, ζ, 0), ζ = 0: 0 (×3), 230, 233, 321, 400, 423, 436, 492, 552, 580; ζ = 1/8*: 45i, 92, 124, 235, 248, 319, 414, 458, 463, 509, 556, 586; ζ = 1/4*: 66, 155, 222, 243, 281, 310, 461, 482, 547, 549, 551, 607; ζ = 3/8*: 168, 193, 239, 281, 296, 308, 463, 524, 525, 578, 624, 639; ζ = 1/2: 211, 218, 225, 297, 303, 315, 434, 506, 560, 584, 654, 655.", "Along (ζ, ζ, ζ), ζ = 0: 0 (×3), 230, 233, 321, 385, 400, 423, 492, 552, 615; ζ = 1/8*: 85, 106, 138, 235, 247, 324, 411, 418, 462, 505, 561, 626; ζ = 1/4*: 176, 183, 240, 242, 283, 339, 473, 479, 521, 533, 597, 645; ζ = 3/8*: 228, 233, 244, 255, 353, 366, 534, 538, 548, 558, 653, 667; ζ = 1/2: 243 (×2), 252 (×2), 378 (×2), 553 (×2), 567 (×2), 680 (×2)."], "on_the_method": {"caveats": ["Stability: no mode is imaginary at the wavevectors that were calculated. Between them the interpolation dips to 42i cm⁻¹ in a few modes, which is probably its own error."]}}, "run_times": {"this_calculation": ["r²SCAN single point, 2 runs (8 atoms, spin-polarised): 31 s (768 k-points) and 33 s (720 k-points) on 4 vCPUs (Intel Xeon).", "r²SCAN single point, 26 runs (spin-polarised): from 42 s (8 atoms, 768 k-points) to 4.6 min (32 atoms, 192 k-points) on 16 vCPUs (Intel Xeon), summing to 46 min.", "PBEsol+U single point, 14 runs (8 atoms, spin-polarised): from 2 s (80 k-points, light settings) to 17 s (640 k-points) on 4 vCPUs (Intel Xeon), summing to 1.7 min.", "PBEsol+U search for the lowest filling of the orbitals, 2 runs (8 atoms, 32 k-points, spin-polarised, light settings): 2 s each on 4 vCPUs (Intel Xeon).", "PBEsol+U relaxation (8 atoms, 240 k-points, spin-polarised, 7 steps): 54 s on 4 vCPUs (Intel Xeon).", "PBEsol+U single point with band energies (8 atoms, 540 k-points, bands at 301 k-points, spin-polarised): 7 s on 16 vCPUs (Intel Xeon).", "PBEsol+U single point with band energies, 3 runs (8 atoms, 540 k-points, spin-polarised): from 12 s (bands at 28 k-points) to 12 s (bands at 10 k-points) on 4 vCPUs (Intel Xeon), summing to 36 s.", "PBEsol+U DFPT permittivity and Born charges with their ground state (8 atoms, 540 k-points, 6,048-point k-mesh for the field's response in a reduced basis, spin-polarised): 14 min on 32 vCPUs (Intel Xeon).", "phonopy, phonon spectrum and thermal properties from given force constants (4 atoms): 2 s on 4 vCPUs (AMD EPYC).", "phonopy, phonon dispersion from given force constants (4 atoms): 1 s on 4 vCPUs (AMD EPYC).", "Together these used 20 vCPU-hours."]}}